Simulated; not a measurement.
{"formula": "Cu3Nb2O8", "space_group": "P-1", "property": "band gap and magnetic moments under pressure", "method": {"name": "r²SCAN, from cells of slightly less and more volume with the shape and atoms relaxed, at 0 K", "program": "dft", "known_error": "In our tests of r²SCAN on nine mostly stiff crystals without moments, the gap's dE/d ln V was on average 1.0 eV from the measured one and its dE/dP 7 meV per GPa, though a soft crystal's error per GPa can be many times that, and those tests say nothing of a magnet's slopes."}, "notes": ["The remaining notes are on the crystal's structure and ground state.", "r²SCAN can choose the wrong magnetic order, or give one to a crystal that really has none."], "caution": "Some of these results are doubtful; see the notes after them.", "structure": {"cell": {"a": 5.184, "b": 5.468, "c": 6.039, "alpha": 73.09, "beta": 82.62, "gamma": 66.15}, "sites": [["Cu", "1a", 0, 0, 0], ["Cu", "2i", 0.4617, 0.0691, 0.2392], ["Nb", "2i", 0.2203, 0.5419, 0.6535], ["O", "2i", 0.171, 0.3105, 0.4016], ["O", "2i", 0.2385, 0.2022, 0.8987], ["O", "2i", 0.2657, 0.7446, 0.8329], ["O", "2i", 0.3625, 0.738, 0.3693]], "relaxed_in": "r²SCAN", "starting_structure": "a calculated one from the Materials Project"}, "values": {"gap_slope_with_pressure_meV_per_GPa": null, "gap_slope_with_log_volume_eV": null, "least_direct_gap_slope_with_log_volume_eV": null, "log_moment_slope_with_log_volume": 0.13, "hydrostatic_bulk_modulus_GPa": 97.4}, "ground_state": {"method": "r²SCAN", "program": "dft", "energy_above_hull_meV_per_atom": 28, "band_gap_eV": 1.08, "magnetic_order": "antiferromagnetic"}, "notes_on_the_results": {"notes": ["With 2% less and more volume (steps of 0.02 in ln V), and the shape and atoms relaxed, in the same magnetic order, the pressure changes by +2.09 and −1.80 GPa, which is a bulk modulus of 97.4 GPa. Each 1% of volume changes a by 0.22%, b by 0.07% and c by 0.51%, and the angles too.", "The r²SCAN gap changes by −40 meV when squeezed and by +29 meV when stretched. Those make no single slope. The squeezed side alone gives a dE/d ln V of 2.02 eV and the stretched side 1.43, and neither counts as a result.", "The least direct gap changes by −42 meV when squeezed and by +32 meV when stretched. Those make no single slope. The squeezed side alone gives a dE/d ln V of 2.11 eV and the stretched side 1.58, and neither counts as a result.", "The integral of the spin density's size, which is 0.24 μB per atom, changes by −0.25% when squeezed and by +0.25% when stretched, so d ln m/d ln V is 0.13.", "The remaining notes are on the crystal's structure and ground state.", "Without a U, the gap in r²SCAN of a compound with moments on an open d shell can be several times too narrow."]}, "run_times": {"this_property": ["r²SCAN relaxation in a fixed cell, 9 runs (26 atoms, 144 k-points, spin-polarised): from 2.9 min (5 steps) to 13 min (6 steps) on 16 vCPUs, summing to 70 min.", "r²SCAN single point with band energies, 3 runs (26 atoms, 144 k-points, bands at 97 k-points, spin-polarised): 2.5 to 3.0 min each on 16 vCPUs, summing to 8.2 min.", "Together these used 21 vCPU-hours."]}}